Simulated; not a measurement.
{"formula": "Zr2SiAsS2", "space_group": "P-4m2", "property": "plasma frequency and Fermi velocity", "method": {"name": "r²SCAN", "program": "The DFT code and BoltzTraP2 26.3.1", "known_error": "In our tests on 28 metals, its plasma frequencies missed the measured ones by 13% in the median and were mostly too high, most of all in the magnets Fe and FeSn, at 1.7 and 2.6 times the measured."}, "notes": ["BoltzTraP2 interpolated the bands from 455 irreducible k-points. The sums over the Fermi surface are at 300 K, without spin–orbit coupling. The plasma frequency is Drude's, unscreened. All electrons are taken to have one mean free path λ, which isn't calculated. Correlations that make electrons heavier are left out."], "structure": {"cell": {"a": 3.641, "c": 7.982}, "sites": [["Zr", "2g", 0, 0.5, 0.2688], ["Si", "1a", 0, 0, 0], ["As", "1b", 0.5, 0.5, 0], ["S", "2g", 0, 0.5, 0.623]], "relaxed_in": "r²SCAN", "starting_structure": "a calculated one, made by putting other elements into a structure from the Materials Project or the Crystallography Open Database and relaxing it with the learned potential PET-OMat"}, "values": {"plasma_frequency_eV": 4.08, "rms_fermi_velocity_1e5_m_per_s": 5.9, "resistivity_times_mean_free_path_1e-16_ohm_m2": 20.6, "lowest_plasma_frequency_eV": 1.24, "highest_plasma_frequency_eV": 4.92, "resistivity_times_mean_free_path_along_best_axis_1e-16_ohm_m2": 14.7, "resistivity_times_mean_free_path_along_worst_axis_1e-16_ohm_m2": 104}, "ground_state": {"method": "r²SCAN", "program": "dft", "energy_above_hull_meV_per_atom": 68, "magnetic_order": "none"}, "notes_on_the_results": {"notes": ["The plasma frequency is 4.92 eV in the ab plane and 1.24 along c, with a root mean square of 4.08. On their own k-mesh, these sums have 0.32 states per eV and atom at the Fermi level.", "The resistivity times λ is 14.7 × 10⁻¹⁶ Ω m² in the ab plane and 104 along c, with a harmonic mean of 20.6."]}, "run_times": {"this_property": ["r²SCAN single point with band energies, 4 runs (6 atoms, 432 k-points): from 16 s (bands at 75 k-points) to 27 s (bands at 320 k-points) on 4 vCPUs (AMD EPYC), summing to 95 s.", "r²SCAN single point with band energies (6 atoms, 432 k-points, bands at 455 k-points): 10 s on 16 vCPUs (AMD EPYC).", "BoltzTraP2, band interpolation and Boltzmann transport, 3 runs (6 atoms, 4 bands): from 4 s (75 irreducible k-points) to 6 s (455 irreducible k-points) on 4 vCPUs (AMD EPYC), summing to 15 s.", "Together these used 10 vCPU-minutes."]}}